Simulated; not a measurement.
{"formula": "Zn2TeSe", "space_group": "P-4m2", "property": "point defect", "of": {"defect": "F on Se's site"}, "method": {"name": "HSE06 supercell at one k-point, with the atoms held where r²SCAN+rVV10 left them after a search in PBEsol, and corrected for its size", "program": "VASP 6.6.1, with our DFT code for the band gap and the permittivities, and pydefect 0.10.1 for the correction", "known_error": "Twenty donors' levels were 0.13 eV from measured ones on average, but the eight deeper than 0.1 eV were 0.3 off and the worst 1.2."}, "notes": ["Charges from +1 to −1 were calculated, in a supercell of 48 atoms whose images lie 11.0 Å apart. There, at one mean-value k-point, away from Γ, VASP relaxed eight defect structures with PBEsol, and then, with r²SCAN+rVV10, the best at each charge that the defect held. A relaxation stops, often at its first step in the second functional, once it is predicted to gain under 4 meV more in the first or 8 meV in the second, and that gain is counted. One that runs out of steps may have up to 50 meV left. The size correction (after Kumagai and Oba) uses a static permittivity of 9.9 to 10.1 by axis.", "Only the nearest neighbours are listed, so longer bonds may be left out.", "The remaining notes are on the crystal's structure and ground state.", "The gap in r²SCAN+rVV10 is typically 20 to 30% too narrow, by our tests.", "With spin–orbit coupling a gap in r²SCAN+rVV10 is usually too narrow, so it needn't be nearer the real one than the gap without."], "caution": "The crystal's structure or ground state is in some doubt; see the notes after the results.", "values": {"host_band_gap_eV": 1.99, "stable_charges": [1, -1], "transition_levels": [{"charges": "+1/-1", "above_valence_band_eV": 1.57, "below_conduction_band_eV": 0.42}]}, "structure": {"cell": {"a": 4.152, "c": 5.847}, "sites": [["Zn", "2g", 0, 0.5, 0.2686], ["Te", "1a", 0, 0, 0], ["Se", "1c", 0.5, 0.5, 0.5]], "relaxed_in": "r²SCAN+rVV10", "starting_structure": "an ordered model of a disordered alloy, made by putting other elements into a structure from the Materials Project or the Crystallography Open Database and relaxing it with the learned potential PET-OMat"}, "ground_state": {"method": "r²SCAN+rVV10", "program": "our DFT code", "energy_above_hull_meV_per_atom": 25, "magnetic_order": "none"}, "repeats": [{"of": "the study of a defect in HSE06", "report": ["Our DFT code repeated one HSE06 run for each charge that counts, on the structure that was picked from VASP's runs, with its own PAW files. Counting from the valence-band top, it has (+1/−1) at 1.56 eV (1.57 eV). VASP's values are in brackets. The gap, the step from the supercell's k-point to the true valence-band top and the permittivity weren't repeated. Our DFT code's orbitals weren't examined, so VASP's runs decide which states count."], "run_times": {"this_calculation": ["Our DFT code, HSE06 single point, 4 runs (48 atoms, 1 k-point): from 67 s (charged cell) to 2.1 min (spin-polarised) on 16 vCPUs (AMD EPYC), summing to 5.6 min.", "pydefect, finite-size charge corrections, 2 runs: 2 s each on 4 vCPUs (Intel Xeon).", "Our DFT code, r²SCAN+rVV10 single point with band energies (4 atoms, 245 k-points, bands at 26 k-points): 8 s on 4 vCPUs (AMD EPYC).", "Together these used 90 vCPU-minutes."]}}], "notes_on_the_results": {"notes": ["VASP then ran HSE06 on three of the defect's structures and on the perfect cell, with the atoms held. Those are the states that were stable in r²SCAN or might become so, and the hybrid hasn't tested any other charge. The valence-band top is the perfect cell's highest level, moved by r²SCAN's step from its k-point to the true top, and the gap of 2.0 eV is HSE06's by our DFT code. These values leave out spin–orbit coupling, which narrows the ground state's gap by 0.23 eV.", "As the Fermi level rises through the gap, the defect's charge goes from +1 to −1. (+1/−1) lies 1.57 eV above the valence-band top and 0.42 eV below the conduction-band bottom. It takes more than one electron at once (negative U), and there the charge 0 lies 0.40 eV higher by a hydrogen-like estimate.", "Counting from the valence-band top, the study from r²SCAN+rVV10's energies, in the same gap, has (+1/−1) at 1.39 eV.", "At a charge of +1, it has 2 Zn at 2.00 Å, where Se had 4 Zn at 2.48 Å, and lies 0.8 Å off the site. At a charge of −1, it has 2 Zn at 2.00 Å, where Se had 4 Zn at 2.48 Å, and lies 1.2 Å off the site, and one Zn atom has moved 1.0 Å towards the defect's site.", "The remaining notes are on the crystal's structure and ground state.", "Another structure of this formula, one from Alexandria in space group I-42d, lies 11 meV per atom below the crystal."]}, "run_times": {"this_property": ["Our DFT code, r²SCAN single point, 2 runs (4 atoms): 8 s (96 k-points) and 14 s (392 k-points) on 4 vCPUs (Intel Xeon).", "Our DFT code, r²SCAN single point with band energies, 3 runs (4 atoms): from 7 s (96 k-points, bands at 3 k-points) to 19 s (96 k-points, bands at 78 k-points) on 4 vCPUs (Intel Xeon), summing to 35 s.", "Our DFT code, HSE06 single point with band energies (4 atoms, 108 k-points, bands at 1 k-point): 13 s on 16 vCPUs (AMD EPYC).", "Our DFT code, r²SCAN DFPT Γ-point phonons, permittivity and Born charges with their ground state (4 atoms, 150 k-points, 968-point k-mesh for the density and further k-points of its own for the field's response): 1.9 min on 4 vCPUs (Intel Xeon).", "pydefect, finite-size charge corrections, 9 runs: 2 to 3 s each on 4 vCPUs (Intel Xeon), summing to 20 s.", "Its runs, timed or not, include those on the perfect crystal, and the semilocal search for the defect's structures."]}}